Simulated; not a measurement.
{"formula": "ScTa2Al4", "space_group": "I4/mmm", "property": "optical response and colour of a metal", "method": {"name": "r²SCAN", "program": "dft", "known_error": "In our tests on 21 metals, its reflectance near 633 nm missed the measured one by 4 percentage points in the median, but by 19 to 28 in copper, TiN and AuAl₂, and in an earlier test by 38 in VN."}, "notes": ["The spectrum is that of independent particles, without local fields or spin–orbit coupling. The free electrons' damping isn't calculated, but taken as 0.1 eV. The transitions between bands are smeared by 0.1 eV, and their lifetimes, which would smooth peaks and dips, are left out.", "A reflectance is a flat surface's at normal incidence, and the colour is that of its mirror reflection in daylight. They and ε are means over polarisations. The film is free-standing and has that mean ε, and the sunlight is AM1.5G. The sphere is far smaller than the wavelength, and a value for a range is a mean over photon energy. The dip is the lowest clear local minimum from 390 to 750 nm, and its place is only rough.", "The lowest plasmon is taken as the first energy at which ε₁ rises through zero with an ε₂ under 2, or under 5 if that zero is sharp. The strongest peak of energy loss can lie far higher. Over 8 eV ε₁ often grazes zero, so the plasmon can be many eV wide, and another zero could have counted. Its energy hasn't been tested against measurement."], "values": {"unscreened_plasma_energy_of_free_electrons_eV": 3.9, "least_unscreened_plasma_energy_over_polarisations_eV": 3.82, "polarisation_of_plasmon_and_onset": "none, as they are those of the mean ε", "lowest_plasmon_eV": 17.1, "interband_onset_eV": null, "reflectance_percent": {"450 nm": 51, "550 nm": 51, "633 nm": 48, "650 nm": 48}, "permittivity_at_633_nm": {"ε1": 5.6, "ε2": 18}, "dip_in_reflectance": {"wavelength_nm": 650, "reflectance_percent": 47}, "interband_ε2": {"0.5 eV": 27, "0.75 eV": 30, "1 eV": 37, "1.25 eV": 28, "1.5 eV": 24, "2 eV": 19, "3 eV": 14, "5 eV": 11}, "colour_CIELAB": {"L*": 77, "a*": -2, "b*": 0, "C*": 2}, "sunlight_absorbed_by_an_opaque_piece_percent": 46, "daylight_through_a_10_nm_film_percent": 23, "width_of_hyperbolic_range_eV": 0.0, "absorption_of_a_small_sphere_in_water_um2_per_um3": {"400 to 700 nm": 14, "700 to 1350 nm": 5.2}, "mean_interband_ε2_from_800_to_2500_nm": 30}, "structure": {"cell": {"a": 6.749, "c": 5.422}, "sites": [["Sc", "2a", 0, 0, 0], ["Ta", "4d", 0, 0.5, 0.25], ["Al", "8h", 0.3033, 0.3033, 0]], "relaxed_in": "r²SCAN", "starting_structure": "a calculated one from the Alexandria database"}, "ground_state": {"method": "r²SCAN", "program": "dft", "energy_above_hull_meV_per_atom": 25, "magnetic_order": "none"}, "notes_on_the_results": {"notes": ["The free electrons' plasma energy is 3.90 eV (3.8 across c and 4.1 along c). The mean ε₁ first rises through zero at 0.65 eV, but with an ε₂ of 33 that is too damped to count as a plasmon. The lowest zero that is sharp, or has little loss, is the plasmon at 17.10 eV.", "Up to 8 eV, the mean ε₂ of the transitions between bands has a local peak of 38 at 1.0 eV. It is already over 1 at 0.3 eV, the lowest energy that is looked at, so no onset is given. A clear window, in which it stays under 1 just above the plasmon, is looked for only where the plasmon lies under 5 eV.", "The absorption of a small sphere of it in water has no strong, clear peak between 0.5 and 5 eV, but rises to 42 μm² per μm³ by 5 eV. The sphere's plasmon needs ε₁ near −3.5 and a small ε₂.", "From 3.46 eV to 4.47 eV, ε₁ is negative for one polarisation and positive for another, and that is the widest of several such stretches. But to count as hyperbolic it has to be larger in size than ε₂ in both, and no such range is 0.05 eV wide. Within that stretch it comes nearest at 4.20 eV, where ε is 1.8 + 12i across c and −1.3 + 12i along c."]}, "run_times": {"this_property": ["r²SCAN single point with independent-particle optics (7 atoms, 8×8×8 k-mesh, 78 bands, k·p interpolation between the k-points): 41 s on 4 vCPUs (AMD EPYC)."]}}